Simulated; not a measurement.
{"material": "amorphous Ti₅₈Ca₂₄La₁₂W₆", "nominal_atomic_percent": {"Ca": 24.0, "La": 12.0, "Ti": 58.0, "W": 6.0}, "how_its_cells_were_made": "The learned potential PET-MAD-S 1.6 cooled 6 melts of about 100 atoms (starting temperature 1700 to 2000 K) at 19 to 22 K/ps, with its pressure corrected to DFT's, to 45% of their starting temperature, and then to 300 K in a few ps. VASP, in r²SCAN at one k-point, without spin, then relaxed each glass's atoms and volume at 0 K. So fast a quench leaves more disorder than a real glass has, and the composition may really crystallise or unmix.", "caution": "Some of these results are doubtful; see the notes after them.", "cell": "Number 1 of 6. One cell's values scatter about the glass's.", "atoms_in_the_cell": {"Ca": 24, "La": 12, "Ti": 58, "W": 6}, "structure": {"method": "A learned potential's quench, relaxed in r²SCAN by VASP.", "cubic_cell_side_angstrom": 13.685, "positions_angstrom": {"Ca": [[6.73, 11.86, 2.27], [8.63, 11.51, 12.51], [12.18, 12.09, 11.72], [2.44, 7.01, 1.32], [1.21, 0.51, 9.35], [8.47, 12.91, 5.63], [12.05, 12.87, 7.79], [0.04, 9.19, 7.39], [7.31, 8.53, 0.29], [3.01, 10.47, 8.95], [6.89, 10.57, 8.62], [2.04, 12.55, 12.61], [4.02, 10.04, 1.07], [1.86, 12.76, 5.89], [5.24, 11.52, 5.62], [0.49, 8.55, 11.66], [10.17, 9.77, 6.98], [10.66, 8.29, 0.06], [9.19, 13.32, 9.48], [13.67, 0.72, 1.86], [2.27, 9.37, 4.31], [12.36, 11.83, 4.4], [5.36, 11.59, 11.6], [13.63, 10.22, 1.38]], "La": [[10.24, 13.41, 1.61], [4.1, 7.96, 11.72], [12.33, 3.39, 8.88], [13.1, 5.82, 0.81], [10.35, 1.95, 12.18], [11.99, 7.84, 4.36], [10.59, 1.78, 4.4], [13.64, 2.68, 12.45], [9.35, 9.8, 3.37], [13.3, 2.08, 5.93], [10.42, 8.68, 10.2], [3.18, 13.25, 2.39]], "Ti": [[11.49, 5.56, 10.97], [8.82, 4.57, 4.1], [4.21, 0.74, 11.0], [7.16, 1.28, 2.62], [10.08, 4.43, 6.53], [5.75, 8.69, 3.82], [10.14, 5.89, 2.23], [2.31, 7.14, 9.17], [6.27, 1.42, 7.04], [5.46, 0.33, 0.27], [5.27, 3.24, 11.55], [5.22, 7.61, 8.83], [6.27, 4.2, 3.07], [9.1, 3.12, 1.61], [9.09, 2.2, 7.41], [8.02, 3.86, 11.93], [6.58, 6.11, 5.42], [3.13, 1.84, 6.88], [4.21, 13.61, 8.27], [7.07, 8.01, 10.72], [3.38, 2.01, 13.3], [7.44, 2.43, 5.03], [9.31, 6.81, 5.63], [9.28, 4.48, 9.31], [8.69, 6.41, 11.33], [4.54, 4.45, 0.86], [2.66, 2.96, 10.61], [6.03, 5.77, 12.5], [7.77, 5.43, 1.02], [13.39, 5.75, 6.63], [0.36, 3.72, 3.3], [6.64, 2.87, 0.38], [7.9, 6.9, 8.14], [2.49, 2.14, 4.27], [2.98, 4.79, 12.59], [3.12, 4.59, 3.23], [4.8, 2.93, 8.81], [4.04, 6.6, 4.37], [4.68, 3.69, 5.59], [0.97, 5.22, 10.75], [7.22, 4.19, 7.3], [7.04, 0.94, 11.75], [7.44, 8.7, 5.8], [0.85, 6.29, 4.1], [4.7, 8.21, 6.34], [1.79, 4.3, 5.6], [1.95, 3.4, 1.21], [11.02, 6.38, 8.16], [11.88, 4.87, 4.37], [5.55, 6.72, 1.95], [3.89, 5.24, 10.07], [2.27, 6.76, 6.49], [10.18, 4.95, 13.41], [2.0, 4.43, 8.24], [13.33, 6.65, 9.2], [4.95, 1.07, 4.67], [4.51, 2.26, 2.22], [11.65, 3.39, 1.67]], "W": [[7.87, 7.11, 3.32], [4.66, 5.53, 7.42], [6.58, 5.22, 9.84], [6.26, 0.32, 9.41], [8.06, 0.6, 0.31], [7.56, 2.54, 9.57]]}}, "density": {"method": "The volume that VASP's r²SCAN gave after the learned potential's quench.", "known_error": "Against 31 measured amorphous metals it was 3% high on average, and its root-mean-square error in a change was 9%.", "g_per_cm3": 4.22}, "resistivity": {"method": "Calculated by the Kubo–Greenwood formula, in r²SCAN without spin, by our plane-wave PAW DFT code, at 500 eV on a shifted 3×3×3 mesh. The formula's delta function is broadened to a half-width of 0.1 eV at 1/e of its height. The conductivity is averaged over the axes. The structure is VASP's relaxed one, with no thermal motion, so the temperature enters only by the Fermi function. Spin–orbit coupling, localisation beyond the cell, and a real sample's impurities, voids and surfaces are left out.", "known_error": "It narrowly missed our bar on 93 measured amorphous metals with under 40% of Mn, Fe and Co. It was about 10% low on average, and the root-mean-square error of the logarithm was 26% (32% among films), against 53% for one constant. By a split made afterwards, the 71 that are based on transition metals give 21% against 28%, with 83% of clearly different pairs in the right order, where our bar is 85%. All ten that measure over 300 µΩ cm came out at 0.4 to 0.7 of that. Only one of the 93 held nitrogen, and none was a boride or phosphide of an early transition metal.", "at_300_k_microohm_cm": 209.0, "at_other_broadenings_microohm_cm": {"0.05 eV": 211.0, "0.2 eV": 202.0, "0.4 eV": 192.0}, "notes_on_the_results": {"cautions": ["The ten checked alloys that were calculated at over 200 µΩ cm came out at 0.5 to 1.4 of their measured values, and mostly too low."]}}, "density_of_states": {"method": "Our sums over the same levels, in r²SCAN without spin, by our plane-wave PAW DFT code, each broadened by exp(−x²/s²) with s = 0.15 eV, and counting both spins.", "known_error": "It wasn't checked against measurements. A measured Sommerfeld coefficient is larger than the bare one, by the electrons' coupling to vibrations and spins.", "at_the_fermi_level_per_ev_and_atom": 1.2}, "notes_on_the_results": {"caution": ["Some or all of this alloy's cells have partly unmixed, into domains about as wide as a cell. So the values can depend on the cell's size, and needn't be a uniform glass's."]}, "run_times": ["r²SCAN ground state and Kubo–Greenwood sums in our DFT code (100 atoms): 701 s on 16 vCPUs (AMD EPYC)."]}